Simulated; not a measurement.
{"formula": "La2Co3Ni", "space_group": "R-3m", "property": "Bader charges", "method": {"name": "r²SCAN, with Bader's analysis of the density", "program": "our DFT code", "known_error": "In our tests on over 100 crystals, our DFT code's and VASP's mean charges of an element differed by 0.01 e in the median, and by about 0.3 e at most, in perchlorates, where our DFT code's match a calculation with all the electrons."}, "notes": ["A Bader charge is not an oxidation state: in a salt it's usually smaller, and in an alloy it also counts how the atoms share the space.", "Our own script averages the atoms' charges, and gives any maximum of the density on a bond between two like atoms of a non-metal or metalloid to those atoms.", "Electrons between the atoms, as in an electride, count as an atom's unless the density has a maximum there.", "The remaining notes are on the crystal's structure and ground state.", "r²SCAN puts the magnetic metals Cr, Fe and Co too low in energy beside many of their compounds, so one that has been made can seem unstable, most of all where that element is among its competing phases.", "r²SCAN can give a metal moments that are too large, or that the real one lacks, and can choose the wrong order."], "structure": {"cell": {"a": 5.001, "c": 13.966}, "sites": [["La", "6c", 0, 0, 0.382], ["Co", "9d", 0.5, 0, 0.5], ["Ni", "3a", 0, 0, 0]], "relaxed_in": "r²SCAN", "starting_structure": "a guess, made by putting other elements into another crystal's structure, and relaxing or resizing it with learned potentials"}, "values": {"mean_charges_e": {"La": 1.08, "Co": -0.49, "Ni": -0.69}, "mean_basin_volumes_Å3": {"La": 19.8, "Co": 15.1, "Ni": 15.7}}, "ground_state": {"method": "r²SCAN", "program": "our DFT code", "energy_above_hull_meV_per_atom": 63, "magnetic_order": "antiferromagnetic"}, "run_times": {"this_property": ["Our DFT code, r²SCAN single point with Bader charges (12 atoms, 500 k-points, spin-polarised): 23 s on 16 vCPUs (AMD EPYC)."]}}